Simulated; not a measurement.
{"formula": "Tl2SeS4", "space_group": "C2/m", "property": "Bader charges", "method": {"name": "r²SCAN+rVV10, with Bader's analysis of the density", "program": "our DFT code", "known_error": "In our tests on over 100 crystals, our DFT code's and VASP's mean charges of an element differed by 0.01 e in the median, and by about 0.3 e at most, in perchlorates, where our DFT code's match a calculation with all the electrons."}, "notes": ["A Bader charge is not an oxidation state: in a salt it's usually smaller, and in an alloy it also counts how the atoms share the space.", "Our own script averages the atoms' charges, and gives any maximum of the density on a bond between two like atoms of a non-metal or metalloid to those atoms.", "The values leave out spin–orbit coupling.", "The remaining notes are on the crystal's structure and ground state.", "Without spin–orbit coupling, a narrow gap in r²SCAN+rVV10 of a compound of Sb, Te, Hg or Tl can be too wide as well as too narrow.", "With spin–orbit coupling a gap in r²SCAN+rVV10 is usually too narrow, so it needn't be nearer the real one than the gap without."], "values": {"mean_charges_e": {"Tl": 0.63, "Se": 0.22, "S": -0.37}, "mean_basin_volumes_Å3": {"Tl": 28.6, "Se": 22.7, "S": 23.5}}, "structure": {"cell": {"a": 10.285, "b": 8.061, "c": 4.65, "beta": 115.65}, "sites": [["Tl", "4i", 0.3197, 0, 0.6606], ["Se", "2a", 0, 0, 0], ["S", "8j", 0.0815, 0.2246, 0.7282]], "relaxed_in": "r²SCAN+rVV10", "starting_structure": "a calculated one, made by putting other elements into a structure from the Materials Project or the Crystallography Open Database and relaxing it with the learned potential PET-OMat"}, "ground_state": {"method": "r²SCAN+rVV10", "program": "our DFT code", "energy_above_hull_meV_per_atom": 31, "magnetic_order": "none"}, "run_times": {"this_property": ["Our DFT code, r²SCAN+rVV10 single point with Bader charges (7 atoms, 256 k-points): 24 s on 4 vCPUs (Intel Xeon)."]}}